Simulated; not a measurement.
{"formula": "BiMnSe3", "space_group": "P2_1/m", "property": "plasma frequency and Fermi velocity", "method": {"name": "r²SCAN+rVV10", "program": "The DFT code and BoltzTraP2 26.3.1", "known_error": "In our tests on 28 metals, its plasma frequencies missed the measured ones by 13% in the median and were mostly too high, most of all in the magnets Fe and FeSn, at 1.7 and 2.6 times the measured."}, "notes": ["BoltzTraP2 interpolated the bands from 4693 irreducible k-points. The sums over the Fermi surface are at 300 K, without spin–orbit coupling. The plasma frequency is Drude's, unscreened. All electrons are taken to have one mean free path λ, which isn't calculated. Correlations that make electrons heavier are left out.", "These are the figures of the magnetic order that is given, and can change much with that order.", "The remaining notes are on the crystal's structure and ground state.", "Without a U, r²SCAN+rVV10 can turn an insulating sulfide or selenide with moments into a metal, as r²SCAN did GaV₄S₈ in our tests, though most such metals had no gap in HSE06 either.", "r²SCAN+rVV10 can give a metal moments that are too large, or that the real one lacks, and can choose the wrong order."], "values": {"plasma_frequency_eV": 1.6, "rms_fermi_velocity_1e5_m_per_s": 2.65, "resistivity_times_mean_free_path_1e-16_ohm_m2": 55.0, "lowest_plasma_frequency_eV": 1.47, "highest_plasma_frequency_eV": 1.8, "resistivity_times_mean_free_path_along_best_axis_1e-16_ohm_m2": 47.0, "resistivity_times_mean_free_path_along_worst_axis_1e-16_ohm_m2": 61.2, "spin_polarisation_of_current_percent": 100}, "structure": {"cell": {"a": 6.379, "b": 3.922, "c": 10.142, "beta": 95.36}, "sites": [["Bi", "2e", 0.1635, 0.25, 0.1473], ["Mn", "2e", 0.2679, 0.25, 0.5122], ["Se", "2e", 0.553, 0.25, 0.356], ["Se", "2e", 0.7396, 0.25, 0.0385], ["Se", "2e", 0.9379, 0.25, 0.6337]], "relaxed_in": "r²SCAN+rVV10", "starting_structure": "a calculated one from the Alexandria database"}, "ground_state": {"method": "r²SCAN+rVV10", "program": "dft", "energy_above_hull_meV_per_atom": 62, "magnetic_order": "ferromagnetic"}, "notes_on_the_results": {"notes": ["The plasma frequency is 1.80 eV along b, 1.51 at 21° from [10−1] and 1.47 at 5° from [101], with a root mean square of 1.60.", "The resistivity times λ is 47.0 × 10⁻¹⁶ Ω m² along b, 58.9 at 4° from [10−1] and 61.2 at 26° from the normal to the bc plane, with a harmonic mean of 55.0.", "The mean plasma frequency is 1.60 eV for the majority spin and 0.00 eV for the minority spin, which add in squares. In these sums the two spins have 0.35 and 0.00 states per eV and atom. With one relaxation time, the current's spin polarisation is 100%, in favour of the majority spin."]}, "run_times": {"this_property": ["r²SCAN+rVV10 single point with band energies, 17 runs (10 atoms, 392 k-points, spin-polarised): from 41 s (bands at 226 k-points) to 2.2 min (bands at 670 k-points) on 16 vCPUs, summing to 20 min.", "BoltzTraP2, band interpolation and Boltzmann transport, 4 runs (10 atoms): from 3 s (6 bands, 95 irreducible k-points) to 18 s (7 bands, 1,702 irreducible k-points) on 4 vCPUs (AMD EPYC), summing to 29 s.", "BoltzTraP2, band interpolation and Boltzmann transport (10 atoms, 7 bands, 4,693 irreducible k-points): 48 s on 32 vCPUs (AMD EPYC).", "Together these used 5.7 vCPU-hours."]}}